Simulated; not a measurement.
{"formula": "Rb2Np3O8(TeO3)2", "space_group": "P-1", "property": "band gap", "method": {"name": "HSE06, without phonons or spin–orbit coupling", "program": "dft", "known_error": "We have no test on such magnets, and in our tests on four magnetic dioxides of actinides HSE06 missed the measured gap by 0.3 eV on average."}, "notes": ["Whether the gap is direct is judged in the zone of the magnetic cell, which is twice as large as the crystal's primitive cell and folds its bands.", "Spin–orbit coupling, which is left out, splits a partly filled f shell, and may change this gap markedly.", "The remaining notes are on the crystal's structure and ground state.", "A partly filled 5f shell has several states in r²SCAN, and a calculation can end in one that is up to 0.1 eV per atom above the lowest, with another gap and another ranking of the magnetic orders.", "The ground state's moments on neptunium are the spins alone, without the orbital moments that spin–orbit coupling brings. The real moments on neptunium, and their order, may be quite different, or they may vanish.", "r²SCAN puts the filled 5f levels of neptunium too high and the empty ones too low, so the real gap may be much wider than r²SCAN's, as it was by 1.5 to 2 eV in our tests of three dioxides.", "r²SCAN can choose the wrong magnetic order, or give one to a crystal that really has none."], "caution": "The crystal's structure or ground state is in some doubt; see the notes after the results.", "values": {"band_gap_eV": 3.37, "gap_type": "indirect, but nearly direct", "least_direct_gap_eV": 3.38, "band_gap_with_spin_orbit_eV": null, "sizes_of_the_largest_moments_within_atomic_spheres_μB": {"Np": 0.84}}, "structure": {"cell": {"a": 6.953, "b": 7.148, "c": 8.223, "alpha": 106.38, "beta": 100.58, "gamma": 99.42}, "sites": [["Rb", "2i", 0.2921, 0.6153, 0.1715], ["Np", "1a", 0, 0, 0], ["Np", "2i", 0.4021, 0.8263, 0.7679], ["Te", "2i", 0.1513, 0.3169, 0.4772], ["O", "2i", 0.03, 0.7794, 0.7443], ["O", "2i", 0.0396, 0.2077, 0.9173], ["O", "2i", 0.1947, 0.5899, 0.4958], ["O", "2i", 0.3189, 0.9921, 0.031], ["O", "2i", 0.3668, 0.2645, 0.3794], ["O", "2i", 0.3855, 0.0294, 0.6844], ["O", "2i", 0.4031, 0.6126, 0.8429]], "relaxed_in": "r²SCAN", "starting_structure": "a guess, made by putting other elements into another crystal's structure, and relaxing or resizing it with learned potentials"}, "ground_state": {"method": "r²SCAN", "program": "dft", "energy_above_hull_meV_per_atom": 0, "band_gap_eV": 1.13, "band_gap_with_spin_orbit_eV": 0.83, "magnetic_order": "antiferromagnetic"}, "notes_on_the_results": {"notes": ["HSE06 with spin–orbit coupling isn't set up here for magnets. The change that the coupling makes in r²SCAN would leave a gap of 3.07 eV, but what it does to this partly filled shell there needn't hold in HSE06.", "The remaining notes are on the crystal's structure and ground state.", "The ground state's band edges weren't searched for again with spin–orbit coupling, so its gap with that may be too wide."]}, "run_times": {"this_property": ["HSE06 single point with band energies, 2 runs (42 atoms, 12 k-points, bands at 6 k-points, spin-polarised): 26 to 27 min each on 32 vCPUs (Intel Xeon).", "PBEsol+U single point, 2 runs (42 atoms, 4 k-points, spin-polarised): 40 to 79 s each on 4 vCPUs (Intel Xeon).", "PBEsol+U search for the lowest filling of the orbitals (42 atoms, 4 k-points, spin-polarised, light settings): 4.5 min on 4 vCPUs (Intel Xeon).", "Together these used 29 vCPU-hours."]}}